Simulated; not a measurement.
{"formula": "SmTe", "space_group": "Fm-3m", "property": "a first look at the mean thermal expansion and, from orthorhombic up, each axis's", "method": {"name": "quasi-harmonic phonons in a learned potential, starting from the crystal as relaxed in r²SCAN+rVV10", "program": "the learned potential PET-OMat", "settings": {"potential": "PET-OMat"}, "in_general": "The potential, not DFT, relaxes the crystal, whose phonons are calculated with it pulled and pushed. Grüneisen's relation gives the expansion, at the volume of 0 K. A potential's phonons can change erratically with strain. Which axis expands most is often wrong. The potential gives the forces and stresses. Our own scripts relax the crystal and take its compliance and force constants by finite differences, phonopy interpolates those, and the scripts sum over the modes.", "caveats": ["Our PAW files hold the 4f electrons of Sm in the core, as those of a trivalent ion, so its 4f moments and levels are left out unless a method treats that shell by name. The crystal may really hold Sm²⁺, and values for the trivalent ion would then be far off through no fault of the functionals."]}, "caution": "Some of these results are doubtful; see the notes after them.", "values": {"mean_linear_thermal_expansion_at_300_K_by_a_learned_potential_in_10⁻⁶/K": null, "mean_linear_thermal_expansion_from_300_to_1000_K_by_a_learned_potential_in_10⁻⁶/K": null, "mean_Grüneisen_parameter_at_300_K_by_a_learned_potential": null, "thermal_pressure_coefficient_at_300_K_by_a_learned_potential_in_MPa/K": null, "Reuss_bulk_modulus_at_300_K_by_a_learned_potential_in_GPa": null, "heat_capacity_at_constant_pressure_at_300_K_by_a_learned_potential_in_J/(K·mol_of_atoms)": null, "thermal_expansion_along_a_at_300_K_by_a_learned_potential_in_10⁻⁶/K": null, "thermal_expansion_along_b_at_300_K_by_a_learned_potential_in_10⁻⁶/K": null, "thermal_expansion_along_c_at_300_K_by_a_learned_potential_in_10⁻⁶/K": null}, "structure": {"cell": {"a": 6.241}, "sites": [["Sm", "4a", 0, 0, 0], ["Te", "4b", 0.5, 0.5, 0.5]], "relaxed_in": "r²SCAN+rVV10", "starting_structure": "a measured one from the Crystallography Open Database"}, "notes_on_the_results": {"notes": ["Thermal expansion, quasi-harmonic to first order, in the learned potential PET-OMat, which learned PBE: not settled, since on a structure that the potential relaxed and DFT didn't, the crystal's phonons, averaged over its pulls and pushes, have an imaginary mode of 19i cm⁻¹ at q = (0.98, 0.02, 0.02), which has 66% of its kinetic energy on Sm. It may be unstable, or turn so under a slight strain, but a potential can also invent such a mode. Here q is in the reciprocal axes of the conventional cell."]}, "run_times": {"this_calculation": ["The learned potential PET-OMat, relaxation (2 atoms): 7 s on 4 vCPUs (AMD EPYC).", "The learned potential PET-OMat, relaxation, and quasi-harmonic phonons in supercells (2-atom unit cell): 24 s on 4 vCPUs (AMD EPYC).", "Together these used 2.1 vCPU-minutes."]}}